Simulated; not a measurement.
{"formula": "AlGePo", "space_group": "R-3m", "property": "electric field gradients and quadrupole couplings", "method": {"name": "r²SCAN+rVV10", "program": "dft", "known_error": "In our tests on 74 crystals, 83 quadrupole couplings of various elements lay typically 10% from the measured ones, and within 25% four times in five, though small ones can be far off."}, "notes": ["The gradients are for atoms at rest. Vzz is the tensor's principal value of largest size. A coupling is the size of eQVzz/h, for the isotope's tabulated quadrupole moment Q (Stone, IAEA, INDC(NDS)-0833, 2021).", "Spin–orbit coupling is left out, which can move the gradients at and beside Po. In our tests it moved some heavy elements' by next to nothing, and Bi's in Bi₂Se₃ by over half.", "We haven't compared a gradient at Po with measurement, so the known error doesn't cover it.", "The remaining notes are on the crystal's structure and ground state.", "Nearly all the compounds of Po from which the hull is built are copies of like elements' compounds, so a missing competing phase is likelier than usual.", "Without spin–orbit coupling, the gap in r²SCAN+rVV10 of a compound of Pb, Bi or Po can be far wider than the real one, as it is in PbTe and Bi₂Te₃.", "With spin–orbit coupling a gap in r²SCAN+rVV10 is usually too narrow, so it needn't be nearer the real one than the gap without."], "values": {"sites": {"Al": {"Vzz_1e21_V_per_m2": -3.09, "asymmetry": 0.0, "Vzz_axis": "along c (towards a neighbouring Ge)", "isotope": "27Al", "quadrupole_coupling_size_MHz": 10.9, "highest_NQR_line_MHz": 3.28}, "Ge": {"Vzz_1e21_V_per_m2": -7.29, "asymmetry": 0.0, "isotope": "73Ge", "quadrupole_coupling_size_MHz": 34.6, "highest_NQR_line_MHz": 5.76}, "Po": {"Vzz_1e21_V_per_m2": -14.9, "asymmetry": 0.0}}}, "structure": {"cell": {"a": 4.13, "c": 36.043}, "sites": [["Al", "6c", 0, 0, 0.2458], ["Ge", "6c", 0, 0, 0.1777], ["Po", "6c", 0, 0, 0.3831]], "relaxed_in": "r²SCAN+rVV10", "starting_structure": "a calculated one, made by putting other elements into a structure from the Materials Project or the Crystallography Open Database, with its cell estimated from like compounds, by learned potentials and a fit to DFT's volumes"}, "ground_state": {"method": "r²SCAN+rVV10", "program": "dft", "energy_above_hull_meV_per_atom": 0, "magnetic_order": "none"}, "notes_on_the_results": {"notes": ["By Löwdin's projections, Al's p orbital along the axis of Vzz holds 0.70 electrons, and the two across it 0.56 each on average. These counts move charge from anions to cations, so they compare only between sites with like neighbours, and to about 0.03 electron. In our tests an imbalance of under 0.2 electron followed the gradient poorly."]}, "run_times": {"this_property": ["r²SCAN+rVV10 single point with electric field gradients (6 atoms, 256 k-points): 11 s on 4 vCPUs (Intel Xeon).", "r²SCAN+rVV10 single point (6 atoms, 256 k-points): 12 s on 4 vCPUs (Intel Xeon).", "Together these used 92 vCPU-seconds."]}}